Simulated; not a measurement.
{"formula": "SrScPd2", "space_group": "P4/mmm", "property": "optical response and colour of a metal", "method": {"name": "r²SCAN", "program": "dft", "known_error": "In our tests on 21 metals, its reflectance near 633 nm missed the measured one by 4 percentage points in the median, but by 19 to 28 in copper, TiN and AuAl₂, and in an earlier test by 38 in VN."}, "notes": ["The spectrum is that of independent particles, without local fields or spin–orbit coupling. The free electrons' damping isn't calculated, but taken as 0.1 eV. The transitions between bands are smeared by 0.1 eV, and their lifetimes, which would smooth peaks and dips, are left out.", "A reflectance is a flat surface's at normal incidence, and the colour is that of its mirror reflection in daylight. They and ε are means over polarisations. The film is free-standing and has that mean ε, and the sunlight is AM1.5G. The sphere is far smaller than the wavelength, and a value for a range is a mean over photon energy.", "The lowest plasmon is taken as the first energy at which ε₁ rises through zero with an ε₂ under 2, or under 5 if that zero is sharp. The strongest peak of energy loss can lie far higher. Over 8 eV ε₁ often grazes zero, so the plasmon can be many eV wide, and another zero could have counted. Its energy hasn't been tested against measurement."], "structure": {"cell": {"a": 3.428, "c": 7.27}, "sites": [["Sr", "1a", 0, 0, 0], ["Sc", "1b", 0, 0, 0.5], ["Pd", "2h", 0.5, 0.5, 0.3013]], "relaxed_in": "r²SCAN", "starting_structure": "a calculated one from the Alexandria database"}, "values": {"unscreened_plasma_energy_of_free_electrons_eV": 4.97, "least_unscreened_plasma_energy_over_polarisations_eV": 4.89, "polarisation_of_plasmon_and_onset": "none, as they are those of the mean ε", "lowest_plasmon_eV": 10.24, "interband_onset_eV": null, "reflectance_percent": {"450 nm": 39, "550 nm": 55, "633 nm": 62, "650 nm": 62}, "permittivity_at_633_nm": {"ε1": -7.1, "ε2": 13}, "interband_ε2": {"0.5 eV": 24, "0.75 eV": 32, "1 eV": 26, "1.25 eV": 23, "1.5 eV": 16, "2 eV": 11, "3 eV": 6.1, "5 eV": 8.9}, "plasmonic_quality_−ε1/ε2_at_633_nm": 0.56, "colour_CIELAB": {"L*": 79, "a*": 1, "b*": 16, "C*": 16}, "sunlight_absorbed_by_an_opaque_piece_percent": 40, "daylight_through_a_10_nm_film_percent": 42, "width_of_hyperbolic_range_eV": 0.0, "absorption_of_a_small_sphere_in_water_um2_per_um3": {"400 to 700 nm": 31, "700 to 1350 nm": 6.5}, "mean_interband_ε2_from_800_to_2500_nm": 25}, "ground_state": {"method": "r²SCAN", "program": "dft", "energy_above_hull_meV_per_atom": 39, "magnetic_order": "none"}, "notes_on_the_results": {"notes": ["The free electrons' plasma energy is 4.97 eV (5.0 across c and 4.9 along c). The mean ε₁ first rises through zero at 2.98 eV, but with an ε₂ of 6.2 that is too damped to count as a plasmon. The lowest zero that is sharp, or has little loss, is the plasmon at 10.24 eV.", "Up to 8 eV, the mean ε₂ of the transitions between bands has local peaks of 32 at 0.7 eV and 10 at 4.6 eV. It is already over 1 at 0.3 eV, the lowest energy that is looked at, so no onset is given. A clear window, in which it stays under 1 just above the plasmon, is looked for only where the plasmon lies under 5 eV.", "At 633 nm, depending on the polarisation, it reflects 65% across c and 58% along c, a contrast of 7 points.", "Between 0.5 and 5 eV, a small sphere of it in water absorbs with its most prominent peak at 2.76 eV, where its cross-section for each volume is 42 μm² per μm³ and ε is −1.3 + 5.6i for the polarisation that absorbs most. By 5 eV that cross-section has risen further, to 59. The sphere's plasmon needs ε₁ near −3.5 and a small ε₂.", "From 4.62 eV to 4.93 eV, ε₁ is negative for one polarisation and positive for another, and that is the widest of several such stretches. But to count as hyperbolic it has to be larger in size than ε₂ in both, and no such range is 0.05 eV wide. Within that stretch it comes nearest at 4.84 eV, where ε is −2.0 + 8.5i across c and 3.3 + 11i along c."]}, "run_times": {"this_property": ["r²SCAN single point with independent-particle optics (4 atoms, 648 k-points, 324-point k-mesh for the optics, 75 bands, k·p interpolation between the k-points): 26 s on 4 vCPUs (AMD EPYC)."]}}